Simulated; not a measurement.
{"formula": "CaNi3RhC", "space_group": "P6/mmm", "property": "electric field gradients and quadrupole couplings", "method": {"name": "r²SCAN", "program": "our DFT code", "known_error": "In our tests on 74 crystals, none a known magnet or with a U, 83 quadrupole couplings lay typically 10% from the measured ones, but small ones can be far off, and in four salts with nearly degenerate d orbitals Fe's Mössbauer splittings were mostly 1.6 to 3 times too large."}, "notes": ["The gradients are for atoms at rest. Vzz is the tensor's principal value of largest size. A coupling is the size of eQVzz/h, for the isotope's tabulated quadrupole moment Q (Stone, IAEA, INDC(NDS)-0833, 2021). A site's number counts its element's sites in the structure's order.", "The gradient at Ni is less sure than the known error says. In our repeats of gradients over 0.3 × 10²¹ V/m² that passed our other checks, our DFT code's and VASP's sizes differed by over a quarter at 17 of 48 sites of Ni and 12 of 44 of Ir, against 4% of all others.", "The gradients are those of the magnetic state, whose order, uneven filling of the orbitals or slight distortion can give a site a gradient or an asymmetry that the structure's symmetry forbids. Where it makes a site's atoms differ, the largest is given. An NQR line leaves out the hyperfine field of that order, which would split it."], "caution": "Some of these results are doubtful; see the notes after them.", "values": {"sites": {"Ca1": {"Vzz_1e21_V_per_m2": 3.21, "asymmetry": 0.0, "Vzz_axis": "along c", "isotope": "43Ca", "quadrupole_coupling_size_MHz": 3.16, "highest_NQR_line_MHz": 0.678}, "Ca2": {"Vzz_1e21_V_per_m2": 2.88, "asymmetry": 0.0, "Vzz_axis": "along c", "isotope": "43Ca", "quadrupole_coupling_size_MHz": 2.85, "highest_NQR_line_MHz": 0.61}, "Ni": {"Vzz_1e21_V_per_m2": 1.26, "asymmetry": 0.01, "isotope": "61Ni", "quadrupole_coupling_size_MHz": 4.94, "highest_NQR_line_MHz": 2.47}, "Rh": {"Vzz_1e21_V_per_m2": -6.36, "asymmetry": 0.0}, "C": {"Vzz_1e21_V_per_m2": -0.26, "asymmetry": 0.0}}}, "structure": {"cell": {"a": 5.04, "c": 6.873}, "sites": [["Ca", "1a", 0, 0, 0], ["Ca", "1b", 0, 0, 0.5], ["Ni", "6i", 0.5, 0, 0.3144], ["Rh", "2c", "1/3", "2/3", 0], ["C", "2d", "1/3", "2/3", 0.5]], "relaxed_in": "r²SCAN", "starting_structure": "a calculated one, made by putting other elements into a structure from the Materials Project or the Crystallography Open Database and relaxing it with the learned potential PET-OMat"}, "ground_state": {"method": "r²SCAN", "program": "our DFT code", "energy_above_hull_meV_per_atom": 55, "magnetic_order": "antiferromagnetic", "kind_of_order_is_decided_in_this_method": false}, "notes_on_the_results": {"notes": ["At Ni, Rh and C, a coarser mesh of k-points may change the gradient by up to a quarter, or by 0.04 × 10²¹ V/m² where it is small.", "The remaining notes are on the crystal's structure and ground state.", "The magnetic order is undecided, since the lowest states are too close to rank with confidence. DFT often gives a metal weak moments that the real one lacks, so this one's may not be real.", "The ground state leaves out spin–orbit coupling, which is strong on Rh, and can change or remove the moments, and with them the order and any gap."]}, "run_times": {"this_property": ["Our DFT code, r²SCAN single point with electric field gradients, 2 runs (24 atoms, spin-polarised): 42 s (400 k-points) and 58 s (845 k-points) on 16 vCPUs (AMD EPYC)."]}}